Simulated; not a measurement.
{"formula": "C6H8FeN8O2S2", "space_group": "C2/c", "property": "electric field gradients and quadrupole couplings", "method": {"name": "r²SCAN+rVV10", "program": "dft", "known_error": "In our tests on 74 crystals, none a known magnet or with a U, 83 quadrupole couplings lay typically 10% from the measured ones, but small ones can be far off, and in four salts with nearly degenerate d orbitals Fe's Mössbauer splittings were mostly 1.6 to 3 times too large."}, "notes": ["The gradients are for atoms at rest. Vzz is the tensor's principal value of largest size. A coupling is the size of eQVzz/h, for the isotope's tabulated quadrupole moment Q (Stone, IAEA, INDC(NDS)-0833, 2021). A site's number counts its element's sites in the structure's order.", "The gradients are those of the magnetic state, whose order, uneven filling of the orbitals or slight distortion can give a site a gradient or an asymmetry that the structure's symmetry forbids. Where it makes a site's atoms differ, the largest is given. An NQR line leaves out the hyperfine field of that order, which would split it.", "Our tests had no ²H, and no ¹⁴N in a molecule. Where water or a CH₃, NH₃ or NH₄ group turns, a measured coupling is an average, and can be far smaller.", "The remaining notes are on the crystal's structure and ground state.", "Without a U, the gap in r²SCAN+rVV10 of a compound with moments on an open d shell can be several times too narrow.", "r²SCAN+rVV10 can choose the wrong magnetic order, or give one to a crystal that really has none."], "caution": "Some of these results are doubtful; see the notes after them.", "structure": {"cell": {"a": 19.07, "b": 5.81, "c": 11.693, "beta": 112.07}, "sites": [["Fe", "4c", 0.25, 0.25, 0], ["C", "8f", 0.0841, 0.0953, 0.8523], ["C", "8f", 0.0852, 0.2094, 0.2431], ["C", "8f", 0.129, 0.4145, 0.5466], ["O", "8f", 0.2467, 0.4607, 0.8509], ["N", "8f", 0.0387, 0.0621, 0.2723], ["N", "8f", 0.1542, 0.047, 0.8715], ["N", "8f", 0.1551, 0.1458, 0.3031], ["N", "8f", 0.1745, 0.4595, 0.0358], ["H", "8f", 0.0653, 0.3526, 0.1798], ["H", "8f", 0.0636, 0.2339, 0.8926], ["H", "8f", 0.2175, 0.0513, 0.1895], ["H", "8f", 0.225, 0.3837, 0.3377], ["S", "8f", 0.0656, 0.2434, 0.5604]], "relaxed_in": "r²SCAN+rVV10", "starting_structure": "a measured one from the Crystallography Open Database"}, "values": {"sites": {"Fe": {"Vzz_1e21_V_per_m2": 20.5, "asymmetry": 0.37}, "C1": {"Vzz_1e21_V_per_m2": -2.94, "asymmetry": 0.04}, "C2": {"Vzz_1e21_V_per_m2": -2.99, "asymmetry": 0.11}, "C3": {"Vzz_1e21_V_per_m2": -3.17, "asymmetry": 0.26}, "O": {"Vzz_1e21_V_per_m2": -15.1, "asymmetry": 0.66, "isotope": "17O", "quadrupole_coupling_size_MHz": 9.37, "highest_NQR_line_MHz": 2.62}, "N1": {"Vzz_1e21_V_per_m2": -9.13, "asymmetry": 0.86, "Vzz_axis": "at 89° to its shortest bond (to C)", "isotope": "14N", "quadrupole_coupling_size_MHz": 4.51, "highest_NQR_line_MHz": 4.36}, "N2": {"Vzz_1e21_V_per_m2": -7.63, "asymmetry": 0.73, "Vzz_axis": "at 39° to its shortest bond (to C)", "isotope": "14N", "quadrupole_coupling_size_MHz": 3.77, "highest_NQR_line_MHz": 3.52}, "N3": {"Vzz_1e21_V_per_m2": -8.17, "asymmetry": 0.66, "Vzz_axis": "at 40° to its shortest bond (to C)", "isotope": "14N", "quadrupole_coupling_size_MHz": 4.04, "highest_NQR_line_MHz": 3.69}, "N4": {"Vzz_1e21_V_per_m2": -2.95, "asymmetry": 0.08, "Vzz_axis": "towards a neighbouring C", "isotope": "14N", "quadrupole_coupling_size_MHz": 1.46, "highest_NQR_line_MHz": 1.12}, "H1": {"Vzz_1e21_V_per_m2": 2.68, "asymmetry": 0.1, "isotope": "2H", "quadrupole_coupling_size_MHz": 0.185, "highest_NQR_line_MHz": 0.143}, "H2": {"Vzz_1e21_V_per_m2": 2.8, "asymmetry": 0.07, "isotope": "2H", "quadrupole_coupling_size_MHz": 0.194, "highest_NQR_line_MHz": 0.149}, "H3": {"Vzz_1e21_V_per_m2": 4.03, "asymmetry": 0.13, "isotope": "2H", "quadrupole_coupling_size_MHz": 0.279, "highest_NQR_line_MHz": 0.218}, "H4": {"Vzz_1e21_V_per_m2": 3.38, "asymmetry": 0.14, "isotope": "2H", "quadrupole_coupling_size_MHz": 0.233, "highest_NQR_line_MHz": 0.184}, "S": {"Vzz_1e21_V_per_m2": 21.2, "asymmetry": 0.11, "isotope": "33S", "quadrupole_coupling_size_MHz": 35.6, "highest_NQR_line_MHz": 17.8}}}, "ground_state": {"method": "r²SCAN+rVV10", "program": "dft", "energy_above_hull_meV_per_atom": 295, "magnetic_order": "ferromagnetic", "kind_of_order_is_decided_in_this_method": false}, "notes_on_the_results": {"notes": ["By Löwdin's projections, N1's p orbital along the axis of Vzz holds 1.52 electrons, and the two across it 1.13 each on average; N2's p orbital along the axis of Vzz holds 1.51 electrons, and the two across it 1.14 each on average; N3's p orbital along the axis of Vzz holds 1.50 electrons, and the two across it 1.13 each on average. These counts move charge from anions to cations, so they compare only between sites with like neighbours, and to about 0.03 electron. In our tests such counts followed large changes of a gradient, but not always those of about 10%.", "Where the asymmetry is near 1, Vzz's sign and axis say little.", "The remaining notes are on the crystal's structure and ground state.", "The magnetic order is undecided, since the lowest states are too close to rank with confidence."]}, "run_times": {"this_property": ["r²SCAN+rVV10 single point with electric field gradients (54 atoms, 80 k-points, spin-polarised): 99 s on 16 vCPUs (AMD EPYC).", "r²SCAN+rVV10 single point (54 atoms, 80 k-points, spin-polarised): 2.4 min on 16 vCPUs (AMD EPYC).", "Together these used 65 vCPU-minutes."]}}